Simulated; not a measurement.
{"formula": "YMnO3", "space_group": "P2_1/c", "property": "refractive index and optical absorption", "method": {"name": "r²SCAN+U by independent particles, moved to HSE06's gap, without excitons, local fields, phonons or spin–orbit coupling", "program": "dft", "known_error": "We have no test on magnets, and in our tests on 54 other crystals with direct gaps over 1.2 eV, it missed the refractive index measured below the gap by 3% on average."}, "notes": ["In a magnet one shift for all transitions is crude, and those within an ion's own shell, which colour many such crystals, are missing.", "The onsets share the error of HSE06's gap. In our tests on 44 magnetic insulators of 3d metals, HSE06 missed the measured gap, mostly an edge of absorption, by 0.7 eV on average, and was usually too wide.", "The remaining notes are on the crystal's structure and ground state.", "In our tests on oxides, the gap in r²SCAN with a U missed measured ones by 0.5 eV on average, and was about as often too wide as too narrow.", "r²SCAN+U can choose the wrong magnetic order, or give one to a crystal that really has none."], "values": {"refractive_index_at_long_wavelengths": 2.06, "electronic_permittivity": 4.24, "refractive_index_at_589_nm": 2.13, "refractive_index_at_589_nm_by_polarisation": {"along b": 2.03, "at 7° from a": 2.09, "nearly perpendicular to the ab plane": 2.27}, "birefringence_at_long_wavelengths": 0.178, "birefringence_at_589_nm": 0.241, "abbe_number": 17, "onset_of_direct_absorption_at_1_per_μm_eV": 3.2, "onset_above_band_gap_eV": 0.06, "onset_of_direct_absorption_at_10_per_μm_eV": 3.41, "direct_absorption_at_589_nm_per_μm": 0, "efficiency_of_an_ideal_solar_cell_0.5_μm_thick_by_direct_absorption_percent": 2.7}, "measured": ["Measured on YMnO3 (hexagonal, P63cm): refractive index 4 (far infrared, 15 to 50 cm-1, far-infrared transmission)."], "structure": {"cell": {"a": 5.607, "b": 6.613, "c": 6.83, "beta": 91.38}, "sites": [["Y", "4e", 0.153, 0.1563, 0.331], ["Mn", "4e", 0.388, 0.6989, 0.4319], ["O", "4e", 0.0846, 0.6698, 0.879], ["O", "4e", 0.2923, 0.0984, 0.0247], ["O", "4e", 0.4327, 0.6353, 0.1616]], "relaxed_in": "r²SCAN+U (U = 1.7 eV on Mn)", "starting_structure": "a calculated one from the Alexandria database"}, "ground_state": {"method": "r²SCAN+U", "program": "dft", "energy_above_hull_meV_per_atom": 88, "magnetic_order": "antiferromagnetic"}, "notes_on_the_results": {"notes": ["Every transition is moved up by 1.35 eV, which makes the least direct gap 3.19 eV, as in HSE06. The band gap in HSE06 is 3.14 eV, and without phonons nothing is absorbed between the two.", "The transition across r²SCAN+U's least direct gap is weak: its Kane energy 2|p|²/m is 0.10 eV, as a mean over polarisations. No transition at that point up to 3.0 eV higher has a mean Kane energy of 1 eV.", "Some polarisation reaches 1 per μm at 3.19 eV, and at 3.34 eV all of them do, a spread of 0.16 eV. The first polarisation lies along c and the last nearly perpendicular to the bc plane, 87° apart.", "Up to 10 eV, the mean ε₂, smoothed by 0.1 eV, has peaks of 1.6 at 3.5 eV, 2.1 at 4.1 eV, 2.2 at 5.2 eV and 4.1 at 7.1 eV.", "Sunlight (AM1.5G) offers 1.2 mA/cm² above the band gap of 3.14 eV, of which a film 500 nm thick on a mirror, with no reflection at its front, absorbs 1.1. With only the radiative loss of a perfect absorber with that gap, a film's efficiency would be 2.7%.", "The remaining notes are on the crystal's structure and ground state.", "The crystal lies 88 meV per atom above another structure of this formula, a measured one (COD 2011820) in space group P6_3cm."]}, "run_times": {"this_property": ["HSE06 single point with band energies (40 atoms, 18 k-points, bands at 7 k-points, spin-polarised): 79 s on 32 vCPUs (Intel Xeon).", "r²SCAN+U single point with independent-particle optics (40 atoms, 72 k-points, 368 bands, k·p interpolation between the k-points, spin-polarised): 6.0 min on 16 vCPUs (Intel Xeon).", "r²SCAN+U single point with independent-particle optics (40 atoms, 72 k-points, 1 k-point for the optics, 135 empty bands, spin-polarised): 2.1 min on 16 vCPUs (Intel Xeon).", "Together these used 2.9 vCPU-hours."]}}